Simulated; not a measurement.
{"formula": "Th(HSO4)2(SO4)", "space_group": "P-1", "property": "large polarons", "method": {"name": "r²SCAN, by Fröhlich's model and Feynman's solution of it, from the band masses, the Born charges and the vibrations at Γ", "program": "dft", "known_error": "In our tests on six simple semiconductors and halides, the electrons' coupling lay within 20% of the value that follows from measurements in five (listed by Devreese, arXiv:cond-mat/0004497) and was half of it in CuCl (whose measured phonon we took from memory), and holes, edges of d or f bands and compounds of Pb, Bi or Po weren't tested."}, "notes": ["Spin–orbit coupling is left out. Where an edge is made of the levels of Th, other than s levels, it can change that carrier's mass severalfold, and the other values change with the mass.", "Masses are in electron masses, at the polar phonons' energy from each band edge, and α is the Fröhlich coupling. The model leaves out short-range forces, which can trap a carrier whatever its α.", "Here k is in the reciprocal vectors of the cell that is given.", "The remaining notes are on the crystal's structure and ground state.", "The gap in r²SCAN is typically 20 to 30% too narrow, by our tests.", "With spin–orbit coupling a gap in r²SCAN is usually too narrow, so it needn't be nearer the real one than the gap without."], "caution": "Some of these results are doubtful; see the notes after them.", "values": {"electron_frohlich_coupling": null, "electron_polaron_binding_meV": null, "electron_polaron_mass_m_e": null, "hole_frohlich_coupling": null, "hole_polaron_binding_meV": null, "hole_polaron_mass_m_e": null, "mean_longitudinal_polar_phonon_meV": 57}, "structure": {"cell": {"a": 5.785, "b": 9.04, "c": 9.58, "alpha": 65.08, "beta": 87.75, "gamma": 88.82}, "sites": [["Th", "2i", 0.2461, 0.3244, 0.3239], ["H", "2i", 0.1313, 0.7747, 0.0935], ["H", "2i", 0.4503, 0.1785, 0.7717], ["S", "2i", 0.2501, 0.398, 0.6881], ["S", "2i", 0.2546, 0.6951, 0.925], ["S", "2i", 0.2632, 0.8765, 0.4084], ["O", "2i", 0.0168, 0.4292, 0.7357], ["O", "2i", 0.0593, 0.7109, 0.8282], ["O", "2i", 0.0722, 0.7675, 0.4995], ["O", "2i", 0.1974, 0.0448, 0.379], ["O", "2i", 0.2205, 0.8207, 0.9958], ["O", "2i", 0.286, 0.2155, 0.7887], ["O", "2i", 0.2698, 0.5329, 0.049], ["O", "2i", 0.2691, 0.4294, 0.5261], ["O", "2i", 0.3054, 0.8594, 0.2646], ["O", "2i", 0.4242, 0.4888, 0.7267], ["O", "2i", 0.4682, 0.7499, 0.8328], ["O", "2i", 0.4748, 0.8301, 0.5003]], "relaxed_in": "r²SCAN", "starting_structure": "a calculated one from the Materials Project"}, "ground_state": {"method": "r²SCAN", "program": "dft", "energy_above_hull_meV_per_atom": 0, "magnetic_order": "none"}, "notes_on_the_results": {"notes": ["ε∞ is 2.68 and ε₀ is 8.38, and 1/ε∞ − 1/ε₀, as a mean over directions, is 0.253. The longitudinal polar modes that screen most lie between 26 and 163 meV. One mean stands for them only roughly.", "Electrons, at the zone-boundary point k = (0, 0.5, 0): the conductivity mass is 11, and α uses ⟨√m⟩² = 30. Summed over the polar modes, α is 23.05, and with a mean phonon of 57 meV the length √(ħ/2mω) is 1.5 Å. The polaron is bound by 3380 meV, and its mass is 11000. With the band's anisotropy, the coupling is taken to add to the polaron's mass as α = 15.93 would in a round band. By direction and band, the masses run from about 16 to 110 or more, so one mass stands for them only roughly. The polaron's binding and mass are unsure, since so strongly coupled a carrier may well trap itself and hop, which a large polaron's model doesn't describe. None of these numbers for the electrons counts as a value, since in some directions their band turns back short of the energy at which its mass is fitted, which can make the conductivity mass several times too light, and since in r²SCAN another valley at a point near k = (0.5, 0.5, 0.5), or a flat stretch of the band, lies within 0.05 eV of their edge, and the model leaves that out.", "Holes, at Γ: the conductivity mass is 9.7, and α uses ⟨√m⟩² = 13. Summed over the polar modes, α is 15.14, and with a mean phonon of 58 meV the length √(ħ/2mω) is 2.3 Å. The polaron is bound by 1570 meV, and its mass is 32000. With the band's anisotropy, the coupling is taken to add to the polaron's mass as α = 20.72 would in a round band. By direction and band, the masses run from about 3.4 to 31 or more, so one mass stands for them only roughly. The polaron's binding and mass are unsure, since so strongly coupled a carrier may well trap itself and hop, which a large polaron's model doesn't describe. None of these numbers for the holes counts as a value, since in r²SCAN another valley at the zone-boundary point k = (0.5, 0.5, 0), or a flat stretch of the band, lies within 0.05 eV of their edge, and the model leaves that out."]}, "run_times": {"this_property": ["r²SCAN DFPT Γ-point phonons, permittivity and Born charges with their ground state (36 atoms, 24 k-points, further k-points of its own for the field's response): 2.4 min on 16 vCPUs (Intel Xeon).", "r²SCAN single point with band energies, 7 runs (36 atoms, 24 k-points): from 12 s (bands at 7 k-points) to 50 s (bands at 189 k-points) on 16 vCPUs (Intel Xeon), summing to 2.9 min.", "Together these used 85 vCPU-minutes."]}}